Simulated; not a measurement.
{"formula": "ThSiTe", "space_group": "I4/mmm", "property": "electric field gradients and quadrupole couplings", "method": {"name": "r²SCAN+rVV10", "program": "dft", "known_error": "In our tests on 74 crystals, 83 quadrupole couplings of various elements lay typically 10% from the measured ones, and within 25% four times in five, though small ones can be far off."}, "notes": ["The gradients are for atoms at rest. Vzz is the tensor's principal value of largest size. A coupling is the size of eQVzz/h, for the isotope's tabulated quadrupole moment Q (Stone, IAEA, INDC(NDS)-0833, 2021).", "Spin–orbit coupling is left out, which can move the gradients at and beside Th and Te. In our tests it moved some heavy elements' by next to nothing, and Bi's in Bi₂Se₃ by over half.", "We haven't compared a gradient at Th with measurement, so the known error doesn't cover it.", "The remaining notes are on the crystal's structure and ground state.", "A real form can lie above another if it is made at high pressure or temperature. DFT can also misrank two forms, as r²SCAN puts rutile above anatase, and hcp Co above bcc."], "caution": "Some of these results are doubtful; see the notes after them.", "values": {"sites": {"Th": {"Vzz_1e21_V_per_m2": 10.9, "asymmetry": 0.0, "Vzz_axis": "along c", "isotope": "229Th", "quadrupole_coupling_size_MHz": 823, "highest_NQR_line_MHz": 247}, "Si": {"Vzz_1e21_V_per_m2": -8.5, "asymmetry": 0.67}, "Te": {"Vzz_1e21_V_per_m2": -0.85, "asymmetry": 0.0}}}, "structure": {"cell": {"a": 4.155, "c": 18.462}, "sites": [["Th", "4e", 0, 0, 0.1206], ["Si", "4c", 0, 0.5, 0], ["Te", "4e", 0, 0, 0.3109]], "relaxed_in": "r²SCAN+rVV10", "starting_structure": "a calculated one from the Materials Project"}, "ground_state": {"method": "r²SCAN+rVV10", "program": "dft", "energy_above_hull_meV_per_atom": 30, "magnetic_order": "none"}, "notes_on_the_results": {"notes": ["At Si and Te, a coarser mesh of k-points may change the gradient by up to a quarter, or by 0.04 × 10²¹ V/m² where it is small.", "The remaining notes are on the crystal's structure and ground state.", "The crystal lies 30 meV per atom above another structure of this formula, one from our own calculations in space group Imm2."]}, "run_times": {"this_property": ["r²SCAN+rVV10 single point with electric field gradients (6 atoms, 2,352 k-points): 11 s on 16 vCPUs (AMD EPYC).", "r²SCAN+rVV10 single point with electric field gradients (6 atoms, 1,125 k-points): 18 s on 4 vCPUs (AMD EPYC).", "Together these used 4.1 vCPU-minutes."]}}